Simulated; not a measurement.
{"formula": "FeSb2", "space_group": "I4/mcm", "property": "Bader charges", "method": {"name": "r²SCAN, with Bader's analysis of the density", "program": "our DFT code", "known_error": "In our tests on over 100 crystals, our DFT code's and VASP's mean charges of an element differed by 0.01 e in the median, and by about 0.3 e at most, in perchlorates, where our DFT code's match a calculation with all the electrons."}, "notes": ["A Bader charge is not an oxidation state: in a salt it's usually smaller, and in an alloy it also counts how the atoms share the space.", "Our own script averages the atoms' charges, and gives any maximum of the density on a bond between two like atoms of a non-metal or metalloid to those atoms.", "Electrons between the atoms, as in an electride, count as an atom's unless the density has a maximum there.", "The values leave out spin–orbit coupling.", "The remaining notes are on the crystal's structure and ground state.", "A real form can lie above another if it is made at high pressure or temperature. DFT can also misrank two forms, as r²SCAN puts rutile above anatase, and hcp Co above bcc.", "r²SCAN puts the magnetic metals Cr, Fe and Co too low in energy beside many of their compounds, so one that has been made can seem unstable, most of all where that element is among its competing phases.", "r²SCAN can give a metal moments that are too large, or that the real one lacks, and can choose the wrong order."], "caution": "The crystal's structure or ground state is in some doubt; see the notes after the results.", "values": {"mean_charges_e": {"Fe": 0.29, "Sb": -0.14}, "mean_basin_volumes_Å3": {"Fe": 13.2, "Sb": 24.2}}, "structure": {"cell": {"a": 6.646, "c": 5.581}, "sites": [["Fe", "4a", 0, 0, 0.25], ["Sb", "8h", 0.1577, 0.6577, 0]], "relaxed_in": "r²SCAN", "starting_structure": "a calculated one from the Materials Project"}, "ground_state": {"method": "r²SCAN", "program": "our DFT code", "energy_above_hull_meV_per_atom": 247, "magnetic_order": "ferromagnetic"}, "notes_on_the_results": {"notes": ["The remaining notes are on the crystal's structure and ground state.", "Another structure of this formula, a measured one (COD 9012543) in space group Pnnm, lies 171 meV per atom below the crystal."]}, "run_times": {"this_property": ["Our DFT code, r²SCAN single point with Bader charges (6 atoms, 9×9×9 k-mesh, spin-polarised): 63 s on 4 vCPUs (AMD EPYC)."]}}